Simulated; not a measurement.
{"formula": "HgZnO2", "space_group": "Pna2_1", "property": "band gap under pressure", "method": {"name": "r²SCAN, from cells of slightly less and more volume with the shape and atoms relaxed, at 0 K", "program": "dft", "known_error": "In our tests of r²SCAN on nine mostly stiff crystals without moments, the gap's dE/d ln V was on average 1.0 eV from the measured one and its dE/dP 7 meV per GPa, though a soft crystal's error per GPa can be many times that."}, "notes": ["The slopes leave out spin–orbit coupling, which can change them.", "The remaining notes are on the crystal's structure and ground state.", "The gap of an oxide of Zn, Cd, In or tetravalent Sn in r²SCAN is often half the real one."], "caution": "Some of these results are doubtful; see the notes after them.", "structure": {"cell": {"a": 5.947, "b": 7.031, "c": 6.069}, "sites": [["Hg", "4a", 0.0263, 0.1271, 0], ["Zn", "4a", 0.065, 0.3777, 0.4041], ["O", "4a", 0.017, 0.4057, 0.0816], ["O", "4a", 0.1072, 0.8523, 0.9519]], "relaxed_in": "r²SCAN", "starting_structure": "a calculated one from the Alexandria database"}, "values": {"gap_slope_with_pressure_meV_per_GPa": null, "gap_slope_with_log_volume_eV": null, "least_direct_gap_slope_with_log_volume_eV": null, "hydrostatic_bulk_modulus_GPa": null}, "ground_state": {"method": "r²SCAN", "program": "dft", "energy_above_hull_meV_per_atom": 87, "band_gap_eV": 1.44, "band_gap_with_spin_orbit_eV": 1.45, "magnetic_order": "none"}, "notes_on_the_results": {"notes": ["Under pressure the stress doesn't follow the strain smoothly, as happens near a transition, so the numbers that follow may be far off, and don't count as results. With 2% less and more volume (steps of 0.02 in ln V), and the shape and atoms relaxed, the pressure changes by +0.20 and −0.45 GPa, which is a bulk modulus of 16.4 GPa. Each 1% of volume changes a by 0.44%, b by −0.37% and c by 0.94%. The r²SCAN gap changes by −53 meV when squeezed and by +44 meV when stretched. Those make no single slope. The squeezed side alone gives a dE/d ln V of 2.67 eV and the stretched side 2.22, and neither counts as a result. The least direct gap changes by −105 meV when squeezed and by +59 meV when stretched. Those make no single slope. The squeezed side alone gives a dE/d ln V of 5.24 eV and the stretched side 2.97, and neither counts as a result.", "Its elastic constants didn't settle whether the structure is mechanically stable, and these results are for it with its symmetry kept.", "The remaining notes are on the crystal's structure and ground state.", "Another structure of this formula, one built by analogy with a form of HgCdO₂, in space group R-3m, lies 29 meV per atom below the crystal."]}, "run_times": {"this_property": ["r²SCAN relaxation in a fixed cell, 8 runs (16 atoms, 150 k-points): from 18 s (2 steps) to 27 s (5 steps) on 16 vCPUs (AMD EPYC), summing to 3.0 min.", "r²SCAN single point with band energies, 3 runs (16 atoms, 36 k-points): from 26 s (bands at 42 k-points) to 28 s (bands at 44 k-points) on 4 vCPUs (AMD EPYC), summing to 81 s.", "Together these used 54 vCPU-minutes."]}}